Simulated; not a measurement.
{"step": "Si2H6* → 2 SiH3*", "covered_by": "CH3O*, 12 in the cell, or 7.8 a nm²", "face": "NbSi₂(10-12)", "about": "Part of a network of reactions for the thermal atomic layer deposition of NbSi2 on itself. The slab was cut from the crystal at rev-vdW-DF2's lattice (a = 4.810, c = 6.607 Å), and is 7.6 Å thick, with its lowest 52% of atoms held and Si outermost. In rev-vdW-DF2 it had the lowest surface energy, by only 1 to 3%, of 24 endings of 6 low-index faces that aren't polar, each in its smallest cell, at chemical potentials midway between those of the film's equilibria with its two neighbouring solids. In rev-vdW-DF2's tests of this slab with Cl, CO and an adatom, a finer k-mesh than the energies' moved an energy of adsorption by up to 0.006 eV (0.5%), a wider cell (where the site was the same) by 0.01 eV (1.0%), and more held layers by 0.03 eV (2.5%), where the percentages are of those energies' mean size.", "method": "Plane-wave PAW DFT in our DFT code. rev-vdW-DF2 made the structures and vibrations, from starts that learned potentials proposed, and r²SCAN+rVV10, optB88-vdW and RPBE are single points on those structures. optB88-vdW is close kin to rev-vdW-DF2, so their agreement shows little. RPBE has no dispersion, so it binds large fragments too weakly, to the slab and to each other. A star marks what is adsorbed. Energies are electronic, with no zero-point energy unless they say so. PET-MAD ran with D3 dispersion. The slab is Nb27Si60, with its lowest 45 atoms held, in a cell of 1.53 nm² by 27.5 Å, with a dipole correction. Its k-mesh is 2×2 shifted for structures and 3×3 shifted for energies, which are extrapolated from a Gaussian smearing of 0.2 eV. Each energy had a search for lower electronic states. rev-vdW-DF2's also tested for a magnet, and the other methods have spin only where it found one. In a bond or a structure the slab's atoms are marked (s) and the layer's (l), and z is from the slab's highest atom under the layer alone. Atoms count as bonded within 1.22 times the sum of their covalent radii plus 0.1 Å, and hollows of different stacking aren't told apart. Wavenumbers are with the slab held still, so by the reduced mass the stretch of a bond to one of its atoms is too low, by up to about half where that atom is much the lighter. The layer is held still too, so the stretch of a heavy atom's bond to one of its light atoms can be several times too low. The layer's copies are spectators, and whatever the equation names is added to them. Every structure has that same count, which stay whole on the slab but are arranged anew, and its energy is taken against the layer alone, as its own search arranged it, which needn't be the lowest way. What is added can squeeze the spectators into the rest of a small cell, which can cost more than on a wide face at this coverage. Only a metal atom that is added, bare or in a complex, may bond to spectators, and not if one of its ligands is their like. Any other bond to one counts as another species, and so as another step. Whether such a layer would form, or last at a process's temperature, isn't tested here. Each reactant and product is at its lowest found, in a cell of its own with the whole layer. But Si2H6* was sought by landing the free molecule, so a lower form may lie behind a barrier. A path may pass through such a form, and the values still count from the given one.", "the_layer_alone_in_rev-vdW-DF2": {"copies_by_their_bonds": {"O to 1 Nb and 1 Si": 9, "O to 1 Si": 3}, "it_rebuilds_the_face": "It moves atoms of the slab by up to about 1.1 Å."}, "search": "The learned potential PET-MAD began 36 scans and 80 guesses with the bonds half made, tried tops in 144 further arrangements of the spectators, and refined the lowest. DFT tried 2 of its lowest paths, and a lower one may exist. Moves between sites, of the spectators too, are taken to be faster than the step.", "known_errors": ["Against 15 barriers of small molecules on Ru, Rh, Ir and NiAl, derived from measurements (three are those of functionals that match molecular beams, one of them RPBE), the mean absolute error was 0.41 eV (46% of the mean size) in rev-vdW-DF2, 0.50 (55%) in r²SCAN+rVV10, 0.35 (39%) in optB88-vdW and 0.16 (18%) in RPBE. On average rev-vdW-DF2 put the 7 from the gas 0.56 eV (77%) too low, the 5 splittings on the surface 0.29 eV (31%) too low and the 3 recombinations 0.28 eV (22%) too high. In rev-vdW-DF2, 29 differences between them of over 0.2 eV (0.87 on average) were 58% off, and 86% had the right sign. So rev-vdW-DF2 missed our pass mark (0.2 eV and 25%, with differences under 50% off and 85% right in sign). RPBE met it. Trends between faces are barely tested. No measured case had a halogen, a precursor or a large ligand, or was on Mo or a silicide.", "That check is of clean faces. Among spectators only two values were checked, water's binding among O on Ru and CO's barrier to burning among O on Rh (with 0.44 of a layer, against the measured 0.5), and the mean absolute error was 0.18 eV (20% of the mean size) in rev-vdW-DF2, 0.33 (37%) in r²SCAN+rVV10, 0.18 (21%) in optB88-vdW and 0.27 (30%) in RPBE. These are too few for a pass.", "A lower arrangement may exist. A fragment that is no step's reactant has seldom had such a start.", "Of 161 random states and tops on covered faces, a search twice as long from another seed found one lower by over 0.1 eV for 29 (18%), by 1.12 eV at most, and only a higher one for 25. It found one for 1 of the 2 that had none.", "In 14 random cases with no spin in the narrower cells, VASP's r²SCAN+rVV10 gave the saddles' heights over their two ends within 0.008 eV of this program's on average (1.0% of their mean size), and 0.04 eV at worst."], "outcome": "The top is a saddle that was converged on DFT's forces, with a negative curvature along its mode. DFT relaxations from its two sides gave the structures before and after it. Those could stop at 0.05 eV/Å, so either may be a shelf and no true minimum.", "top_above_the_reactants_eV": {"covered": {"rev-vdW-DF2": 2.95, "r²SCAN+rVV10": 3.01, "optB88-vdW": 2.88, "RPBE": 3.8, "range": "0.92 eV, 29% of their mean size (0.13 eV without RPBE)"}, "clean": {"rev-vdW-DF2": 0.22, "r²SCAN+rVV10": 0.22, "optB88-vdW": 0.29, "RPBE": 0.33}}, "top_above_the_free_molecule_eV": {"covered": {"rev-vdW-DF2": 2.67, "r²SCAN+rVV10": 2.74, "optB88-vdW": 2.48, "RPBE": 3.94, "range": "1.46 eV, 49% of their mean size (0.26 eV without RPBE)", "signs": "agree"}, "clean": {"rev-vdW-DF2": -0.75, "r²SCAN+rVV10": -0.77, "optB88-vdW": -0.53, "RPBE": 0.19}}, "top_above_the_products_eV": {"covered": {"rev-vdW-DF2": 2.67, "r²SCAN+rVV10": 2.85, "optB88-vdW": 2.21, "RPBE": 2.33, "range": "0.64 eV, 25% of their mean size (0.64 eV without RPBE)"}, "clean": {"rev-vdW-DF2": 1.18, "r²SCAN+rVV10": 1.31, "optB88-vdW": 1.31, "RPBE": 1.12}}, "reaction_energy_eV": {"covered": {"rev-vdW-DF2": 0.28, "r²SCAN+rVV10": 0.16, "optB88-vdW": 0.67, "RPBE": 1.47, "range": "1.31 eV, 203% of their mean size (0.51 eV without RPBE)", "signs": "agree"}, "clean": {"rev-vdW-DF2": -0.96, "r²SCAN+rVV10": -1.08, "optB88-vdW": -1.01, "RPBE": -0.79}}, "rates": {"about": "By transition-state theory, at kT/h over the highest in free energy of the top and the two sides, with no tunnelling, diffusion or count of equivalent paths. Where two fragments meet, a constant is per site, and is to be multiplied by both coverages. The adsorbate's atoms vibrate harmonically on a rigid slab, with imaginary modes and those under 50 cm⁻¹ raised to that, which understates the entropy of what is loosely bound. They leave out the layer's own vibrations and the entropy of its arrangements.", "°C": [200, 300, 400], "forward": {"rev-vdW-DF2_zero_point_change_to_the_top_eV": -0.04, "rev-vdW-DF2_prefactor_over_the_top_at_300_°C_per_s": "7.8e+10", "log10_rate_constant_per_s": {"rev-vdW-DF2": [-20.1, -14.7, -10.9], "r²SCAN+rVV10": [-20.7, -15.2, -11.3], "optB88-vdW": [-19.3, -14.1, -10.4], "RPBE": [-29.1, -22.2, -17.3], "range": [9.8, 8.1, 6.9], "range_without_RPBE": [1.4, 1.1, 0.9]}}, "backward": {"rev-vdW-DF2_zero_point_change_to_the_top_eV": -0.07, "rev-vdW-DF2_prefactor_over_the_top_at_300_°C_per_s": "1.9e+14", "log10_rate_constant_per_s": {"rev-vdW-DF2": [-13.5, -8.5, -5.0], "r²SCAN+rVV10": [-15.5, -10.2, -6.4], "optB88-vdW": [-8.6, -4.5, -1.6], "RPBE": [-9.9, -5.6, -2.5], "range": [6.9, 5.7, 4.8], "range_without_RPBE": [6.9, 5.7, 4.8]}}, "from_the_gas": {"about": "Of an ideal gas that is trapped at every collision, and then either leaves or takes this step, on 15 sites a nm². It assumes a free way to where the path begins, which may be a ready hole in the layer, so the real chance may be orders of magnitude lower.", "collisions_per_site_and_s_at_10_Pa": [10000.0, 9300.0, 8600.0], "log10_chance_per_collision_if_the_way_in_is_free": {"rev-vdW-DF2": [-32.5, -27.4, -23.8], "r²SCAN+rVV10": [-33.2, -28.0, -24.3], "optB88-vdW": [-30.5, -25.8, -22.4], "RPBE": [-46.1, -38.6, -33.4], "range": [15.6, 12.8, 11.0], "range_without_RPBE": [2.7, 2.2, 1.9]}}}, "in_rev-vdW-DF2": {"apart": {"Si2H6*": "it lies clear of the slab", "SiH3*": "Si to 2 Nb and 2 Si; H to 1 Nb"}, "along_the_path": {"before": {"eV_against_the_top_on_the_structures_mesh": -2.9, "parting_Si1–Si5_Å": 2.35, "bonded": "it lies clear of the slab"}, "top": {"eV_against_the_top_on_the_structures_mesh": 0.0, "parting_Si1–Si5_Å": 2.94, "bonded": "Si to 1 Si"}, "after": {"eV_against_the_top_on_the_structures_mesh": -0.67, "parting_Si1–Si5_Å": 5.36, "bonded": "Si to 1 Si"}}, "at_the_top": {"bonds_to_the_slab_Å": {"Si5–Si(s)": [2.48]}, "own_bonds_Å": {"Si1–H2": 1.5, "Si1–H3": 1.5, "Si1–H4": 1.52, "Si5–H6": 1.51, "Si5–H7": 1.51, "Si5–H8": 1.52}, "bader_charge_e": -0.3, "bader_charges_e": {"Si1": 1.85, "H2": -0.66, "H3": -0.66, "H4": -0.67, "Si5": 1.77, "H6": -0.61, "H7": -0.67, "H8": -0.65}, "work_function_eV": {"the_layer_alone": 2.75, "with_it": 3.59}, "moment_of_the_cell_μB": 0.79, "wavenumbers_cm-1": "217i 79 85 128 156 182 220 322 374 384 511 576 774 847 874 900 921 976 1950 1985 2033 2057 2083 2107", "to_the_nearest_spectators_Å": ["H6–H(l) 2.06", "H7–H(l) 2.46", "Si5–O(l) 2.73"], "structure_Å": "Si1 0.00 0.00 4.02; H2 -1.37 0.47 4.41; H3 0.98 0.53 5.03; H4 -0.03 -1.51 4.20; Si5 0.71 2.01 2.00; H6 0.83 3.44 1.53; H7 2.12 1.60 2.37; H8 0.04 2.32 3.33; Si(s) 0.06 1.29 -0.28; H(l) 0.53 5.29 2.39; H(l) 4.58 1.52 2.36; O(l) -1.82 2.98 1.60"}}, "notes": ["Si2H6* is bound differently on the clean face (Si to 2 Nb and 1 Si; H to 1 Nb (×2)), so the two faces' values are of unlike states.", "On the clean face, the saddle's mode hardly changes the reacting Si–Si distance, so it's mainly another motion, such as a turn, a slide or an approach to the slab.", "In RPBE the reactant lies above the free molecule at this structure, so barriers and rates from that state mean little there."], "doubts": ["Some of these results are doubtful; see the notes after them."], "notes_on_the_results": {"doubts": ["Si2H6*, with the layer, moves an atom of the slab by about 1.07 Å, so it doesn't simply lie on the face as that was cut.", "In rev-vdW-DF2 2 of 5 starts of Si2H6* didn't stay as they were. The lowest of those became SiH3SiH2* + H*, 1.26 eV above the given state, which may be short-lived.", "On PET-MAD 33 of 112 starts of Si2H6* broke up, so it may split where it reaches the slab, as most of those starts put it in a ready hole in the layer. Its state is only the lowest that stayed whole.", "In rev-vdW-DF2 2 of 4 starts of Si2H6* on the clean face didn't stay as they were. The lowest of those became SiH3SiH2* + H*, 0.05 eV above the given state, which may be short-lived.", "On PET-MAD 15 of 40 starts of Si2H6* on the clean face broke up, so it may split as it lands. Its state is only the lowest that stayed whole.", "SiH3*, with the layer, moves an atom of the slab by about 1.08 Å, so it doesn't simply lie on the face as that was cut.", "The top, with the layer, moves an atom of the slab by about 1.11 Å, so it doesn't simply lie on the face as that was cut.", "Past the top one product has yet to bond to the surface. DFT didn't follow the rest of the way, so the barrier may be too low."]}, "run_times": ["a search for a fragment's layers with the learned potential PET-MAD (197 atoms): 9,747 s on 16 vCPUs (AMD EPYC).", "anneals by molecular dynamics, and relaxations with a learned potential, and not DFT (147 atoms): 68 s on one shared H100.", "relaxations with a learned potential, and not DFT (147 atoms): 2 s on one shared H100.", "rev-vdW-DF2 relaxation of a slab in our DFT code, 5 runs (147 atoms): 166 to 349 s each on 16 vCPUs (AMD EPYC, Intel Xeon).", "rev-vdW-DF2 single point on a slab in our DFT code, with a search for lower electronic states, 4 runs (147 to 155 atoms): 52 to 472 s each on 16 vCPUs (AMD EPYC, Intel Xeon).", "a search for a fragment's poses with the learned potential PET-MAD (95 atoms): 325 s on 16 vCPUs (AMD EPYC).", "a search for a step's saddles with the learned potential PET-MAD, 2 runs (95 to 155 atoms): 657 to 8,149 s each on 16 vCPUs (AMD EPYC).", "a search for a fragment's poses among spectators with the learned potential PET-MAD (155 atoms): 2,966 s on 16 vCPUs (AMD EPYC).", "rev-vdW-DF2 search for a saddle and its ends in our DFT code, with the learned potential PET-MAD choosing the steps, 2 runs (155 atoms): 1,353 to 3,547 s each on 16 vCPUs (Intel Xeon).", "r²SCAN+rVV10 single point on a slab in our DFT code, with a search for lower electronic states (147 atoms): 303 s on 16 vCPUs (Intel Xeon).", "optB88-vdW single point on a slab in our DFT code, with a search for lower electronic states (147 atoms): 63 s on 16 vCPUs (AMD EPYC).", "RPBE single point on a slab in our DFT code, with a search for lower electronic states (147 atoms): 59 s on 16 vCPUs (AMD EPYC).", "r²SCAN+rVV10 single point on a slab in our DFT code, with a search for lower electronic states, 2 runs (155 atoms): 197 to 220 s each on 32 vCPUs (AMD EPYC).", "optB88-vdW single point on a slab in our DFT code, with a search for lower electronic states, 2 runs (155 atoms): 158 to 248 s each on 32 vCPUs (AMD EPYC, Intel Xeon).", "RPBE single point on a slab in our DFT code, with a search for lower electronic states, 2 runs (155 atoms): 191 to 205 s each on 32 vCPUs (AMD EPYC, Intel Xeon).", "rev-vdW-DF2 force constants of an adsorbate by finite differences in our DFT code, 4 runs (155 atoms): 604 to 1,002 s each on 16 vCPUs (AMD EPYC, Intel Xeon).", "rev-vdW-DF2 single point on a slab in our DFT code, with a search for lower electronic states (155 atoms): 211 s on 32 vCPUs (AMD EPYC)."]}